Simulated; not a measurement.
{"formula": "SrIrCuAl5", "space_group": "Imm2", "property": "Mössbauer parameters", "of": {"nucleus": "193Ir"}, "method": {"name": "r²SCAN", "program": "dft", "known_error": "These runs use's own PAW data, which differ from the ground state's."}, "notes": ["Spin–orbit coupling is left out, which can move the gradients at and beside Ir. In our tests it moved some heavy elements' by next to nothing, and Bi's in Bi₂Se₃ by over half."], "structure": {"cell": {"a": 4.056, "b": 7.252, "c": 9.987}, "sites": [["Sr", "2a", 0, 0, 0], ["Ir", "2b", 0, 0.5, 0.2292], ["Cu", "2b", 0, 0.5, 0.7558], ["Al", "2b", 0, 0.5, 0.9903], ["Al", "4d", 0, 0.1873, 0.6581], ["Al", "4d", 0, 0.1885, 0.3392]], "relaxed_in": "r²SCAN", "starting_structure": "a calculated one from the Open Quantum Materials Database"}, "values": {"sites": {"Ir": {"isomer_shift_mm_per_s": 1.08, "quadrupole_splitting_mm_per_s": 0.97, "Vzz_1e21_V_per_m2": 6.14, "asymmetry": 0.39, "Vzz_axis": "along a"}}}, "ground_state": {"method": "r²SCAN", "program": "dft", "energy_above_hull_meV_per_atom": 15, "magnetic_order": "none"}, "notes_on_the_results": {"notes": ["The parameters are for atoms at rest. Velocities are for the γ ray of 73 keV. The splitting has the sign of eQVzz, for the ground level's tabulated quadrupole moment Q of +751 mb (Stone, IAEA, INDC(NDS)-0833, 2021).", "By Löwdin's projections in the DFT code, Ir's d orbitals hold 8.27 electrons, and dxy + dx²−y² − (dxz + dyz)/2 − dz² is −0.01, with z along the axis of Vzz. These counts move charge from anions to cations, so they compare only between sites with like neighbours, and to about 0.03 electron. A positive imbalance makes Vzz more positive, but uneven p orbitals, which aren't counted, often outweigh it.", "The isomer shift is against Ir metal, from the density at the nucleus by a straight line that is fitted to the measured shifts of 7 sites. So few sites make the known error itself unsure, and five of them are complex ions, which we calculated in salts of our own choice."]}, "run_times": {"this_property": ["r²SCAN single point with electric field gradients (8 atoms, 2,880 k-points): 94 s on 4 vCPUs (Intel Xeon).", "r²SCAN single point with electric field gradients on a coarser k-mesh as a check (8 atoms, 1,536 k-points): 70 s on 4 vCPUs (Intel Xeon).", "r²SCAN single point (8 atoms, 576 k-points): 27 s on 4 vCPUs (AMD EPYC).", "Together these used 13 vCPU-minutes."]}}